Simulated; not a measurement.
{"formula": "Cu2InAlTe4", "space_group": "I-4", "property": "lattice thermal conductivity", "of": {"temperature_K": 600}, "method": {"name": "the phonons' Boltzmann equation with three-phonon, four-phonon and isotope scattering, and wave-like tunnelling between branches, on forces from r²SCAN+rVV10", "program": "The DFT code, phono3py 4.13 and FourPhonon 1.3, with our own scripts for the force constants", "known_error": "In our tests near 300 K, some in PBEsol, crystals that were too anharmonic for this method or had imaginary modes came out at 0.3 to 4 times the measured value."}, "notes": ["In and Al are ordered here on sites with like surroundings, over which a real sample may mix them at random. The conductivity is the ordered model's. Scattering by disorder is left out, so the disordered alloy's may be several times lower, above all where it mixes unlike masses.", "An element's sites are numbered in the order in which the structure lists them.", "Wavevectors q are in the reciprocal axes of the conventional cell.", "The values leave out spin–orbit coupling.", "The remaining notes are on the crystal's structure and ground state.", "r²SCAN+rVV10 puts Cu's and Ag's filled d levels too high, so such a compound's gap is typically 0.6 to 1.1 eV too narrow, and can close.", "With spin–orbit coupling a gap in r²SCAN+rVV10 is usually too narrow, so it needn't be nearer the real one than the gap without."], "caution": "Some of these results are doubtful; see the notes after them.", "values": {"conductivity_W_per_m_K": null}, "structure": {"cell": {"a": 6.106, "c": 12.182}, "sites": [["Cu", "2a", 0, 0, 0], ["Cu", "2c", 0, 0.5, 0.25], ["In", "2b", 0, 0, 0.5], ["Al", "2d", 0, 0.5, 0.75], ["Te", "8g", 0.2286, 0.2372, 0.1303]], "relaxed_in": "r²SCAN+rVV10", "starting_structure": "a calculated one, made by putting other elements into a structure from the Materials Project or the Crystallography Open Database and relaxing it with the learned potential PET-OMat"}, "ground_state": {"method": "r²SCAN+rVV10", "program": "dft", "energy_above_hull_meV_per_atom": 2, "magnetic_order": "none"}, "notes_on_the_results": {"notes": ["The conductivity isn't settled, since in displacements as large as thermal motion's at 600 K the cubic forces are 30.1% of the harmonic ones, and we trust force constants of the lattice at rest only up to 30%. Its phonons' widths are on average 3.4% of their frequencies. The fitted force constants give no imaginary phonon.", "The solution itself came to 3.56 W/(m K), as a mean over directions. That and the figures below may be far off, and count as no values. In our tests, crystals that were too anharmonic mostly came out at 0.4 to 0.9 times their measured conductivities, but CuI at 4 times. The force constants were fitted to the forces in 178 randomly displaced supercells, with Born charges found by perturbation theory with r²SCAN.", "By direction, the solution came to 3.66 W/(m K) in the plane of a and b, and 3.37 along c.", "The heat capacity is 1.44 MJ/(m³ K). In displacements as large as classical thermal motion's, the cubic forces are 30% of the harmonic ones. The strongest bonds set that figure, which says little of a loosely held atom. Over all the modes, most of which carry little heat, the phonons' widths are on average 3.4% of their frequencies, and would be 1.4% without four-phonon scattering. Four-phonon collisions make 28% of the scattering of those that carry the heat.", "Half of the heat is carried by phonons below 29 cm⁻¹, and nine tenths below 69, in a spectrum that reaches 314 and whose widest gap runs from 185 to 286. Half is carried by free paths of over 84 nm, in modes that hold 0.74% of the heat capacity. Half is carried by phonons that are faster than 1.9 km/s, and half by those that live longer than 40 ps. These medians follow whichever modes still carry the heat, so more scattering can raise them.", "By frequency, 29% of the heat is carried below 20 cm⁻¹, and from there, in steps of 10 cm⁻¹, the shares are 23, 20, 11, 4, 4, 2, 2 and 2%, with 3% above 100. By branch, counted from the lowest at each wavevector, the first 6 carry 34, 28, 20, 1, 2 and 3%, and the other 18 together 12%.", "These are the 8 modes with the largest shares of the heat on this mesh of 1,210 wavevectors, each with its number of equivalent wavevectors, its frequency, speed and lifetime, and their joint share: branch 3 at q = (1/11, 0, 1/5), ×8, 29 cm⁻¹, 3.8 km/s, 49 ps, 3.9%; branch 3 at q = (1/11, 0, 0), ×4, 18 cm⁻¹, 3.6 km/s, 91 ps, 3.7%; branch 1 at q = (1/11, 0, 0), ×4, 11 cm⁻¹, 2.2 km/s, 220 ps, 3.5%; branch 2 at q = (1/11, 0, 0), ×4, 12 cm⁻¹, 2.3 km/s, 210 ps, 3.3%; branch 1 at q = (1/11, 0, 1/5), ×8, 12 cm⁻¹, 1.6 km/s, 200 ps, 2.7%; branch 3 at q = (1/11, 1/11, 1/5), ×8, 37 cm⁻¹, 3.9 km/s, 29 ps, 2.2%; branch 2 at q = (1/11, 0, 1/5), ×8, 18 cm⁻¹, 2.3 km/s, 74 ps, 2.2%; branch 3 at q = (1/11, 1/11, 0), ×4, 28 cm⁻¹, 3.8 km/s, 51 ps, 2.0%. The modes nearest Γ also stand for the longer waves that the mesh misses, so their shares, and those of the lowest frequencies, depend on the mesh. The four-phonon rates are sampled at random, so the lifetime and share of a mode that is scattered mostly that way can be far off.", "It would be 43% higher without four-phonon scattering, 1% higher with one isotope of each element, and 1% lower by relaxation times, which treat every collision as resisting the flow. Tunnelling between modes gives 3% of it, or 0.11 W/(m K), which is left out of the shares of the heat above. Our own correction for the longest sound waves, which phono3py's mesh samples poorly, gives 13% of the conductivity. In grains of 100 nm, whose walls scatter every phonon, it is 2.00 W/(m K), or 56% as much. Of the heat in those grains, tunnelling aside, half is carried below 38 cm⁻¹ and nine tenths below 87, and the lowest three branches carry 69%. With the bulk crystal's tunnelling, the conductivity within such a grain is 2.10 W/(m K) along a, 2.10 along b and 1.78 along c. Tunnelling isn't calculated again for the mean values without four-phonon scattering, with one isotope of each element and in grains, but is held at 0.11 W/(m K).", "By the fitted force constants, the lowest optical mode at Γ is 53 cm⁻¹, moving the atoms mostly perpendicular to c, with 54% of its kinetic energy on Te, 28% on Cu (20% on Cu2) and 17% on In; and the lowest mode of the waves that double the cell, at q = (1/2, 1/2, 0), is 38 cm⁻¹, moving the atoms mostly perpendicular to c, with 55% of its kinetic energy on Te, 29% on In and 16% on Cu (15% on Cu1). Under 40 cm⁻¹ the fit can be off by tens of cm⁻¹, and can hide a weak instability.", "A separate calculation of its harmonic spectrum, by frozen waves, found no imaginary mode at its own wavevectors."]}, "run_times": {"this_property": ["Drawing of randomly displaced supercells: 2 s on 4 vCPUs (AMD EPYC).", "r²SCAN+rVV10 single point, 162 runs: from 7 s (32 atoms, 2×2×2 k-mesh) to 26 s (40 atoms, 12 k-points) on 16 vCPUs (AMD EPYC), summing to 38 min.", "r²SCAN+rVV10 single point, 20 runs (24 atoms, 9 k-points): 18 to 28 s each on 4 vCPUs (AMD EPYC), summing to 8.1 min.", "r²SCAN DFPT permittivity and Born charges with their ground state (8 atoms, 5×5×5 k-mesh, 7×7×7 k-mesh for the density and further k-points of its own for the field's response): 54 s on 16 vCPUs (AMD EPYC).", "phono3py and FourPhonon, phonon Boltzmann transport with three-phonon scattering and randomly sampled four-phonon processes, after a fit of force constants to given forces (8 atoms, 1,210 three-phonon q-points): 3.6 min on 16 vCPUs (Intel Xeon).", "Together these used 12 vCPU-hours."]}}